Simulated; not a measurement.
{"material": "amorphous Sb₃₄As₂₃Se₄₃", "nominal_atomic_percent": {"As": 23.0, "Sb": 34.0, "Se": 43.0}, "how_its_cells_were_made": "A learned potential (a NEP) cooled 6 melts of about 100 atoms (starting temperature 1200 K) at 0.7 K/ps, under 0.3 GPa, and another, PET-MAD, annealed them. VASP, in r²SCAN+rVV10 without spin, then relaxed each glass's atoms and volume at 0 K. The melts were cooled under a load, which was chosen to bring six trial glasses near their measured densities. So fast a quench leaves more disorder than a real glass has, and the composition may really crystallise or unmix.", "cell": "Number 2 of 6. One cell's values scatter about the glass's.", "atoms_in_the_cell": {"As": 23, "Sb": 35, "Se": 44}, "structure": {"method": "A learned potential's quench, last relaxed in r²SCAN+rVV10 by our DFT code.", "cubic_cell_side_angstrom": 14.434, "positions_angstrom": {"As": [[3.49, 11.23, 10.27], [10.87, 8.46, 0.9], [13.08, 11.72, 5.45], [7.28, 10.97, 9.26], [8.84, 8.51, 2.3], [11.32, 13.17, 4.47], [10.68, 6.46, 13.81], [0.29, 4.44, 2.32], [13.24, 6.37, 1.93], [14.13, 7.08, 5.73], [5.51, 13.68, 5.58], [5.29, 11.59, 6.92], [11.33, 4.97, 1.26], [9.98, 10.0, 13.62], [3.38, 9.12, 9.01], [2.78, 7.59, 10.86], [14.06, 7.25, 14.22], [3.88, 12.85, 8.49], [0.19, 3.26, 0.17], [10.24, 11.16, 3.47], [7.14, 4.85, 8.19], [12.21, 3.1, 14.31], [5.74, 10.85, 11.19]], "Sb": [[0.61, 8.94, 8.78], [0.71, 3.23, 9.74], [12.34, 1.31, 1.95], [1.01, 5.23, 12.96], [2.95, 1.63, 5.98], [4.58, 4.06, 10.9], [6.37, 13.24, 12.36], [4.05, 12.52, 3.57], [12.74, 10.01, 3.35], [12.46, 1.17, 6.19], [3.74, 4.79, 3.96], [9.31, 13.29, 6.27], [11.76, 9.94, 6.95], [9.37, 3.01, 3.79], [6.78, 2.32, 7.32], [1.32, 11.93, 1.44], [9.93, 12.8, 0.47], [6.65, 8.36, 8.64], [6.6, 0.84, 1.94], [7.52, 9.53, 0.15], [3.27, 0.81, 14.2], [4.88, 8.53, 3.82], [4.89, 7.81, 12.51], [1.54, 12.54, 7.17], [2.01, 8.06, 0.6], [6.74, 5.55, 5.61], [0.81, 12.85, 11.78], [7.99, 5.96, 1.94], [11.61, 1.47, 9.78], [9.01, 2.29, 13.72], [7.91, 1.02, 9.68], [9.79, 5.32, 8.07], [8.04, 3.46, 11.25], [9.94, 8.59, 11.26], [13.02, 10.12, 13.07]], "Se": [[6.71, 2.69, 3.75], [0.84, 14.26, 14.28], [2.42, 5.43, 1.68], [8.31, 6.09, 13.77], [6.42, 2.16, 14.13], [7.46, 13.09, 4.32], [2.48, 2.65, 11.64], [13.17, 11.94, 1.5], [1.58, 9.34, 2.74], [3.32, 5.77, 9.4], [9.74, 1.68, 6.1], [1.55, 13.19, 3.75], [9.48, 10.41, 5.67], [6.96, 8.14, 5.37], [5.54, 0.56, 10.61], [11.84, 13.85, 8.15], [9.27, 5.4, 4.96], [7.43, 12.08, 0.87], [10.3, 4.53, 10.6], [11.8, 7.83, 5.4], [1.01, 0.72, 7.45], [12.51, 8.73, 10.9], [4.68, 5.31, 13.19], [13.76, 5.05, 11.05], [1.19, 10.34, 12.82], [3.65, 10.56, 5.48], [3.35, 6.97, 5.25], [12.34, 3.07, 3.83], [0.07, 11.69, 9.1], [3.99, 0.8, 2.36], [12.71, 12.55, 12.11], [9.75, 0.57, 2.08], [12.52, 3.14, 7.97], [9.27, 7.88, 8.27], [1.73, 3.83, 5.43], [5.47, 6.51, 1.98], [14.11, 6.38, 7.96], [6.91, 7.26, 11.0], [4.05, 12.89, 13.5], [0.61, 9.3, 6.17], [4.29, 2.74, 7.95], [9.68, 14.39, 12.76], [9.39, 11.03, 10.39], [13.9, 1.27, 11.03]]}}, "density": {"method": "The volume that VASP's r²SCAN+rVV10 gave after the learned potential's quench.", "known_error": "It was about 4% under the measured density in 32 chalcogenide glasses and films.", "g_per_cm3": 5.22}, "thermal_conductivity": {"method": "Calculated by the harmonic theory of Allen and Feldman, in r²SCAN+rVV10 without spin, by our plane-wave PAW DFT code. That relaxed the cell's atoms again at its volume, to 0.003 eV/Å, and found its force constants by perturbation theory, at 300 eV and Γ. They were interpolated to 4×4×4 wavevectors, with the long-ranged forces of the Born charges. A mode's diffusivity sums its couplings to the others by the heat flux, and we gave that sum's delta function a Gaussian's standard deviation of 0.35 meV, which is four spacings of the lower half of the modes. The modes have Bose–Einstein statistics, and the structure is frozen at every temperature. Anharmonicity, the long free paths of sound waves, any electrons' heat and a film's interfaces are left out.", "known_error": "It usually reads low, and it failed its check on changes. For about 35 chalcogenide glasses and films at room temperature, it gave a median of about 0.75 of the measured value, and 0.6 to 1.15 for eight in ten. Most bulk selenides read about 0.7, as did Ge₂Sb₂Te₅, the best-measured film, while one laboratory's films and two Te-rich glasses mostly read high. It followed the changes among bulk Ge–Ga–Se glasses, but among like tellurides it did worse than assuming none. Other temperatures are unchecked, and many such glasses soften or crystallise below 600 K.", "at_300_k_w_per_m_k": 0.168, "along_x_y_and_z_at_300_k_w_per_m_k": [0.168, 0.164, 0.17], "by_temperature_w_per_m_k": {"100 K": 0.152, "150 K": 0.161, "200 K": 0.165, "250 K": 0.167, "300 K": 0.168, "400 K": 0.169, "500 K": 0.169, "600 K": 0.17}}, "dielectric_response": {"method": "Perturbation theory in r²SCAN+rVV10 by our DFT code, on one shifted k-point, with the ions' part from the harmonic modes at Γ. One soft mode can dominate that part in a cell.", "known_error": "These weren't checked against measurements, and defect levels in a quenched cell's gap can inflate them. In 99 chalcogenide cells the electronic constant was a median 6% above that of a method in VASP, and the static one 9%. In this cell, the program warned that the k-points may be too few for this response.", "electronic_dielectric_constant": 12.2, "static_dielectric_constant": 25.9, "mean_born_charges_e": {"As": -0.19, "Sb": 2.8, "Se": -2.12}}, "run_times": ["r²SCAN+rVV10 relaxation, perturbation theory with a field and Allen–Feldman sums in our DFT code (102 atoms): 1,279 s on 16 vCPUs (AMD EPYC)."]}